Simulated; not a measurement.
{"formula": "SrCa2Ni2", "space_group": "C2/c", "property": "Bader charges", "method": {"name": "r²SCAN, with Bader's analysis of the density", "program": "our DFT code", "known_error": "In our tests on over 100 crystals, our DFT code's and VASP's mean charges of an element differed by 0.01 e in the median, and by about 0.3 e at most, in perchlorates, where our DFT code's match a calculation with all the electrons."}, "notes": ["A Bader charge is not an oxidation state: in a salt it's usually smaller, and in an alloy it also counts how the atoms share the space.", "Our own script averages the atoms' charges, and gives any maximum of the density on a bond between two like atoms of a non-metal or metalloid to those atoms.", "Electrons between the atoms, as in an electride, count as an atom's unless the density has a maximum there."], "caution": "The crystal's structure or ground state is in some doubt; see the notes after the results.", "structure": {"cell": {"a": 13.604, "b": 6.178, "c": 7.622, "beta": 119.25}, "sites": [["Sr", "4e", 0, 0.119, 0.25], ["Ca", "8f", 0.1997, 0.4281, 0.7947], ["Ni", "8f", 0.0354, 0.3839, 0.9228]], "relaxed_in": "r²SCAN", "starting_structure": "a calculated one from the Alexandria database"}, "values": {"mean_charges_e": {"Sr": 1.22, "Ca": 0.96, "Ni": -1.57}, "mean_basin_volumes_Å3": {"Sr": 24.0, "Ca": 23.0, "Ni": 34.9}}, "ground_state": {"method": "r²SCAN", "program": "our DFT code", "energy_above_hull_meV_per_atom": 131, "magnetic_order": "ferromagnetic", "kind_of_order_is_decided_in_this_method": false}, "notes_on_the_results": {"notes": ["The remaining notes are on the crystal's structure and ground state.", "The magnetic order is undecided, since the lowest states are too close to rank with confidence. DFT often gives a metal weak moments that the real one lacks, so this one's may not be real."]}, "run_times": {"this_property": ["Our DFT code, r²SCAN single point with Bader charges (10 atoms, 384 k-points, spin-polarised): 2.1 min on 16 vCPUs (Intel Xeon)."]}}